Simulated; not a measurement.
{"formula": "La2MnFe2", "space_group": "C2/m", "property": "orbital make-up of the electronic states", "method": {"name": "r²SCAN, with Löwdin's projections of the states", "program": "our DFT code", "known_error": "In our tests on 61 crystals, our DFT code and VASP agreed within 0.05 eV on a centre and 1 point on a share nine times in ten, but another choice of orbitals often changes a share by 10 to 60% of itself, and typically moves a centre by 0.1 eV, or by 0.3 for an early metal's d and 0.7 for a metal's p."}, "notes": ["Our DFT code projects the states on free atoms' orbitals, made orthogonal by Löwdin's method, and our own script averages over energy, so counts and shares are approximate.", "A shell's centre is the mean energy of the middle 80% of its filled states, over all its element's atoms, and its marks are the means around their 10% and 90% points. Its count includes its share of the bonds, so a formally empty shell has one too.", "Energies are from the Fermi level, and states are counted down to −12 eV, or −17 for La 5d. A shell may have gaps between its marks, so its centre is a mean and needn't be a level. Weight in a distant band can pull a mark far out, and the centre too.", "Densities of states are of both spins, and are converged to about 5%, except beside narrow peaks and in dips. Those at the Fermi level are averaged over about 0.1 eV, so beside a steep edge they take in its tail.", "The rest of the states lies in shells that aren't named, such as most elements' outer s, or in no orbital, as between the atoms. Most metals' empty p shells aren't projected on, so their neighbours' counts and shares take in part of that weight.", "The d shell of La is wide enough to take in part of the neighbours' states, so its weight in the filled states and at the Fermi level can be too high.", "The f shell of La is empty in the free atom, so its count is mixed in from other states, and its weight in the filled states and at the Fermi level depends much on the projection.", "The remaining notes are on the crystal's structure and ground state.", "r²SCAN puts the magnetic metals Cr, Fe and Co too low in energy beside many of their compounds, so one that has been made can seem unstable, most of all where that element is among its competing phases.", "r²SCAN can give a metal moments that are too large, or that the real one lacks, and can choose the wrong order."], "caution": "The crystal's structure or ground state is in some doubt; see the notes after the results.", "values": {"filled_shells": {"La 5d": {"electrons_per_atom": 2.6, "centre_eV": -1.66, "lower_mark_eV": -3.8, "upper_mark_eV": -0.3}, "La 4f": {"electrons_per_atom": 0.2, "centre_eV": -1.18, "lower_mark_eV": -3.1, "upper_mark_eV": -0.2}, "Mn 3d": {"electrons_per_atom": 5.6, "centre_eV": -2.6, "lower_mark_eV": -3.7, "upper_mark_eV": -0.9}, "Fe 3d": {"electrons_per_atom": 6.7, "centre_eV": -2.39, "lower_mark_eV": -3.7, "upper_mark_eV": -0.6}}, "states_at_the_fermi_level_per_eV_per_atom": 0.8, "mean_states_per_eV_per_atom_in_ranges_from_the_fermi_level": {"−1.5 to 0 eV": 1.2, "−0.3 to 0 eV": 1.05, "0 to 0.3 eV": 0.82, "0 to 1.5 eV": 1.15}, "shares_at_the_fermi_level_percent": {"Fe 3d": 37, "La 5d": 36, "Mn 3d": 8, "La 4f": 4, "the rest": 15}, "states_at_the_fermi_level_per_eV_per_atom_of_its_element": {"La 5d": 0.72, "La 4f": 0.087, "Mn 3d": 0.31, "Fe 3d": 0.75}}, "structure": {"cell": {"a": 10.197, "b": 4.638, "c": 5.279, "beta": 116.21}, "sites": [["La", "4i", 0.1973, 0, 0.6947], ["Mn", "2a", 0, 0, 0], ["Fe", "4i", 0.4964, 0, 0.2281]], "relaxed_in": "r²SCAN", "starting_structure": "a guess, made by putting other elements into a known structure and scaling its cell"}, "ground_state": {"method": "r²SCAN", "program": "our DFT code", "energy_above_hull_meV_per_atom": 211, "magnetic_order": "antiferromagnetic"}, "notes_on_the_results": {"notes": ["Within 1.5 eV of the Fermi level the density of states, per eV and atom and averaged over about 0.1 eV, is highest (1.51) at +1.25 eV. Within 1.5 eV of the Fermi level it is lowest (0.75) at +0.10 eV.", "The remaining notes are on the crystal's structure and ground state.", "The crystal's relaxation began in space group Immm with 5 atoms in the primitive cell, and didn't keep that symmetry.", "Against the structure on which the magnetic orders were first compared, the lowest one's relaxation strains the crystal by up to 4.8% and shifts atoms by up to 0.05 Å."]}, "run_times": {"this_property": ["Our DFT code, r²SCAN single point with density of states (10 atoms, 9×9×9 k-mesh, 16×16×16 k-mesh for the density of states, spin-polarised): 4.8 min on 16 vCPUs (AMD EPYC)."]}}